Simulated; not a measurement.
{"formula": "Sc6PdSn2", "space_group": "P-62m", "property": "Bader charges", "method": {"name": "r²SCAN, with Bader's analysis of the density", "program": "our DFT code", "known_error": "In our tests on over 100 crystals, our DFT code's and VASP's mean charges of an element differed by 0.01 e in the median, and by about 0.3 e at most, in perchlorates, where our DFT code's match a calculation with all the electrons."}, "notes": ["A Bader charge is not an oxidation state: in a salt it's usually smaller, and in an alloy it also counts how the atoms share the space.", "Our own script averages the atoms' charges, and gives any maximum of the density on a bond between two like atoms of a non-metal or metalloid to those atoms.", "Electrons between the atoms, as in an electride, count as an atom's unless the density has a maximum there.", "The values leave out spin–orbit coupling.", "The remaining notes are on the crystal's structure and ground state.", "r²SCAN can give a metal moments that are too large, or that the real one lacks, and can choose the wrong order."], "values": {"mean_charges_e": {"Sc": 1.31, "Pd": -3.23, "Sn": -2.31}, "mean_basin_volumes_Å3": {"Sc": 14.3, "Pd": 38.0, "Sn": 40.2}}, "structure": {"cell": {"a": 8.015, "c": 3.667}, "sites": [["Sc", "3f", 0.3974, 0, 0], ["Sc", "3g", 0.7518, 0, 0.5], ["Pd", "1a", 0, 0, 0], ["Sn", "2d", "1/3", "2/3", 0.5]], "relaxed_in": "r²SCAN", "starting_structure": "a calculated one from the Alexandria database"}, "ground_state": {"method": "r²SCAN", "program": "our DFT code", "energy_above_hull_meV_per_atom": 31, "magnetic_order": "ferromagnetic"}, "run_times": {"this_property": ["Our DFT code, r²SCAN single point with Bader charges (9 atoms, 504 k-points, spin-polarised): 2.3 min on 4 vCPUs (AMD EPYC)."]}}